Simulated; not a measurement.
{"material": "AlN with Mg on 16.7% of the cation sites and Si on 16.7% of the cation sites, stress-free", "series": ["AlN with 8 Mg on cation sites and 8 X on cation sites, in a cell of 48 formula units, stress-free: the element X changes", "AlN with n Mg on cation sites and n Si on cation sites, in a cell of 48 formula units, stress-free: the number n changes", "AlN with 8 X on cation sites and 8 Si on cation sites, in a cell of 48 formula units, stress-free: the element X changes"], "method": "Plane-wave PAW DFT in our DFT code, with static nuclei, in a neutral periodic cell of 48 formula units, Al32Mg8Si8N48. Structures were searched with the learned potential PET-MAD, which also proposed the steps, and relaxed on r²SCAN+rVV10's forces at the k-point (¼, ¼, ¼). Values in r²SCAN, PBEsol and LDA are each relaxed again in that functional, on its own lattice, and HSE06's are single points on the r²SCAN+rVV10 structures. Energies, gaps and charges are taken on four k-points that include Γ, after a search for lower electronic states, which also tries spin in the main method, and in the others if the gap is narrow. A gap is between the last filled and the first empty level there, a defect's included. The smooth cutoff is centred at 570 eV, or 510 eV in HSE06. The cell's size and c/a are free, and it keeps its hexagonal or cubic shape. The cations are in one fixed quasi-random arrangement. Coordinations are Hoppe's effective ones, with their weighted bond lengths. The layered structure is the wurtzite's own cell, relaxed with each column's mean buckling held at zero, so it needn't be a minimum. Rock salt and zinc blende have a quasi-random arrangement of their own. Two cells' levels are lined up by the mean electrostatic potential at their N atoms. There is no vibrational, surface or interface energy.", "known_errors": ["The checks against measurements give mean differences, for r²SCAN+rVV10 unless another method is named. Our marks were set beforehand. A value's is in brackets, and changes between compositions or stresses have to be within 50% of their size, with 80% going the right way.", "The lattice constant a, against AlScN and GaScN films: 0.8% off on 13 values (mark 1%); the changes are 31% off; 9 of 9 go the right way. This met our marks.", "The ratio c/a, against AlScN, AlBN, GaScN and ZnMgO films: 0.9% off on 20 values (mark 1.5%); the changes are 33% off; 12 of 12 go the right way. This met our marks.", "The HSE06 gap, against AlScN, AlBN, AlYN and ZnMgO films: 12% off on 13 values (mark 10%); the changes are 39% off; 7 of 8 go the right way. This missed our marks.", "The dopant's share past which rock salt is lower than wurtzite, against where it first appears in films: 33% off on 4 values (mark 25%). This missed our marks. It's 49% against 35 to 40% in AlScN, 37% against 58% in ZnMgO, and 19% against 30% in AlCrN.", "Other dopants weren't checked, nor the effects of vacancies or strain.", "VASP's r²SCAN+rVV10 differs by 1% on 7 energies (of 339 meV per formula unit on average).", "In undoped crystals, on 33 energies (of 350 meV per formula unit on average), the differences from the RPA are 3% for r²SCAN+rVV10, 5% for r²SCAN, 9% for PBEsol, 6% for LDA and 4% for HSE06.", "A doped cell's stress-free phases are searched twice, the second time harder. So a lower form may remain.", "Another quasi-random arrangement of the dopants changed 36 energies between phases by 5% on average, and 27 meV per formula unit at most."], "energy_over_the_wurtzite_phase_meV_per_formula_unit": {"layered hexagonal (held flat)": {"r²SCAN+rVV10": 241.9, "r²SCAN": 252.4, "PBEsol": 203.9, "LDA": 198.6, "HSE06": 240.4, "methods_agree_on_the_sign": "yes"}, "rock salt": {"r²SCAN+rVV10": 319.4, "r²SCAN": 361.7, "PBEsol": 223.3, "LDA": 204.7, "HSE06": 313.5, "methods_agree_on_the_sign": "yes"}, "zinc blende": {"r²SCAN+rVV10": 24.9, "r²SCAN": 25.4, "PBEsol": 22.4, "LDA": 22.2, "HSE06": 28.5, "methods_agree_on_the_sign": "yes"}}, "lowest_of_these": {"r²SCAN+rVV10": "wurtzite", "r²SCAN": "wurtzite", "PBEsol": "wurtzite", "LDA": "wurtzite", "HSE06": "wurtzite"}, "changes": {"from": "AlN, stress-free", "the layered hexagonal (held flat) phase's energy over the wurtzite phase's, in meV per formula unit": {"r²SCAN+rVV10": 24.5, "r²SCAN": 25.0, "PBEsol": 19.2, "LDA": 17.4, "HSE06": 24.5, "methods_agree_on_the_sign": "yes"}, "the rock salt phase's energy over the wurtzite phase's, in meV per formula unit": {"r²SCAN+rVV10": 18.5, "r²SCAN": 19.5, "PBEsol": 14.6, "LDA": 10.7, "HSE06": 23.1, "methods_agree_on_the_sign": "yes"}, "the zinc blende phase's energy over the wurtzite phase's, in meV per formula unit": {"r²SCAN+rVV10": -23.0, "r²SCAN": -22.9, "PBEsol": -22.1, "LDA": -22.9, "HSE06": -23.8, "methods_agree_on_the_sign": "yes"}, "the wurtzite phase's gap, in eV": {"r²SCAN+rVV10": -1.4, "r²SCAN": -1.4, "PBEsol": -1.28, "LDA": -1.35, "HSE06": -1.34, "methods_agree_on_the_sign": "yes"}, "the wurtzite phase's last filled and first empty levels, in eV": {"HSE06": [1.07, -0.27]}}, "phases": {"wurtzite": {"search": "PET-MAD relaxed 51 starts, of which 50 kept this phase, and r²SCAN+rVV10 refined 2.", "r²SCAN+rVV10": {"a_A": 3.116, "c_A": 4.983, "c_over_a": 1.599, "mean_u": 0.3819, "least_and_most_buckling_of_a_column_A": [0.43, 0.71], "volume_per_cation_site_A3": 20.96, "by_element": {"Al": {"coordination": 3.9, "bond_A": 1.884, "bader_charge_e": 2.5}, "Mg": {"coordination": 3.9, "bond_A": 2.029, "bader_charge_e": 1.7}, "Si": {"coordination": 3.9, "bond_A": 1.769, "bader_charge_e": 3.15}, "N": {"coordination": 3.7, "bond_A": 1.87, "bader_charge_e": -2.47}}}, "r²SCAN": {"a_A": 3.12, "c_A": 4.991}, "PBEsol": {"a_A": 3.126, "c_A": 4.994}, "LDA": {"a_A": 3.1, "c_A": 4.954}, "gap_eV": {"r²SCAN+rVV10": 3.49, "r²SCAN": 3.5, "PBEsol": 2.83, "LDA": 3.07, "HSE06": 4.29}}, "layered hexagonal (held flat)": {"r²SCAN+rVV10": {"a_A": 3.302, "c_A": 4.143, "c_over_a": 1.255, "mean_u": 0.5, "least_and_most_buckling_of_a_column_A": [0.0, 0.0], "volume_per_cation_site_A3": 19.56, "by_element": {"Al": {"coordination": 4.6, "bond_A": 1.943, "bader_charge_e": 2.52}, "Mg": {"coordination": 4.8, "bond_A": 2.058, "bader_charge_e": 1.71}, "Si": {"coordination": 4.3, "bond_A": 1.826, "bader_charge_e": 3.15}, "N": {"coordination": 4.4, "bond_A": 1.931, "bader_charge_e": -2.49}}}, "r²SCAN": {"a_A": 3.306, "c_A": 4.149}, "PBEsol": {"a_A": 3.316, "c_A": 4.147}, "LDA": {"a_A": 3.29, "c_A": 4.107}, "gap_eV": {"r²SCAN+rVV10": 3.43, "r²SCAN": 3.45, "PBEsol": 2.77, "LDA": 2.83, "HSE06": 4.17}, "last_filled_and_first_empty_levels'_shifts_from_the_wurtzite_phase_eV": {"HSE06": [0.34, 0.21]}}, "rock salt": {"search": "PET-MAD relaxed 51 starts, of which 51 kept this phase, and r²SCAN+rVV10 refined 2.", "r²SCAN+rVV10": {"a_A": 4.047, "volume_per_cation_site_A3": 16.57, "by_element": {"Al": {"coordination": 5.9, "bond_A": 2.021, "bader_charge_e": 2.54}, "Si": {"coordination": 5.8, "bond_A": 1.931, "bader_charge_e": 3.14}, "Mg": {"coordination": 5.9, "bond_A": 2.097, "bader_charge_e": 1.71}, "N": {"coordination": 5.8, "bond_A": 2.012, "bader_charge_e": -2.5}}}, "r²SCAN": {"a_A": 4.052}, "PBEsol": {"a_A": 4.058}, "LDA": {"a_A": 4.023}, "gap_eV": {"r²SCAN+rVV10": 4.36, "r²SCAN": 4.35, "PBEsol": 3.58, "LDA": 3.71, "HSE06": 5.05}, "last_filled_and_first_empty_levels'_shifts_from_the_wurtzite_phase_eV": {"HSE06": [-0.09, 0.66]}}, "zinc blende": {"search": "PET-MAD relaxed 51 starts, of which 51 kept this phase, and r²SCAN+rVV10 refined 2.", "r²SCAN+rVV10": {"a_A": 4.378, "volume_per_cation_site_A3": 20.97, "by_element": {"Al": {"coordination": 3.9, "bond_A": 1.887, "bader_charge_e": 2.49}, "Si": {"coordination": 3.9, "bond_A": 1.772, "bader_charge_e": 3.14}, "Mg": {"coordination": 3.9, "bond_A": 2.027, "bader_charge_e": 1.69}, "N": {"coordination": 3.7, "bond_A": 1.873, "bader_charge_e": -2.46}}}, "r²SCAN": {"a_A": 4.383}, "PBEsol": {"a_A": 4.389}, "LDA": {"a_A": 4.354}, "gap_eV": {"r²SCAN+rVV10": 3.15, "r²SCAN": 3.19, "PBEsol": 2.53, "LDA": 2.56, "HSE06": 3.86}, "last_filled_and_first_empty_levels'_shifts_from_the_wurtzite_phase_eV": {"HSE06": [-0.39, -0.83]}}}, "r²SCAN+rVV10_structure_of_the_wurtzite_phase": {"cell_A": [[9.349, 0.0, 0.0], [0.0, 10.795, 0.0], [0.0, 0.0, 9.967]], "fractional_positions": {"Al": "0.9978 0.9952 0.9993; 0.1695 0.2480 0.0023; 0.0029 0.1640 0.2498; 0.0004 0.9980 0.5013; 0.1690 0.2508 0.5030; 0.0014 0.1662 0.7494; 0.1645 0.4163 0.7450; 0.9940 0.6668 0.2493; 0.1680 0.9170 0.2491; 0.0034 0.5005 0.5038; 0.9991 0.6663 0.7480; 0.1646 0.9129 0.7491; 0.3310 0.1635 0.2484; 0.4976 0.4190 0.2504; 0.4978 0.2498 0.5020; 0.3320 0.5019 0.0040; 0.5000 0.7461 0.9959; 0.5035 0.9212 0.2528; 0.5052 0.7540 0.5008; 0.5024 0.9128 0.7527; 0.8367 0.2520 0.9973; 0.6659 0.1682 0.2504; 0.6658 0.0022 0.5016; 0.8349 0.2470 0.5012; 0.6640 0.1704 0.7482; 0.8355 0.4171 0.7468; 0.6676 0.4988 0.9993; 0.8285 0.9193 0.2544; 0.6659 0.5001 0.5019; 0.8330 0.7538 0.5034; 0.6684 0.6660 0.7498; 0.8342 0.9206 0.7515", "Mg": "0.1660 0.4134 0.2481; 0.3357 0.9974 0.9909; 0.3347 0.9990 0.5022; 0.3369 0.1655 0.7486; 0.5019 0.4169 0.7484; 0.3349 0.6722 0.7457; 0.6654 0.0040 0.9955; 0.8273 0.7529 0.9947", "Si": "0.0012 0.4994 0.9998; 0.1698 0.7436 0.9997; 0.1577 0.7502 0.4997; 0.4990 0.2563 0.0034; 0.3352 0.6634 0.2502; 0.3270 0.4964 0.5049; 0.8342 0.4177 0.2498; 0.6688 0.6658 0.2559", "N": "0.9982 0.9955 0.1920; 0.1645 0.2396 0.1873; 0.0012 0.1658 0.4391; 0.1718 0.4238 0.4496; 0.0025 0.0013 0.6889; 0.1554 0.2555 0.6896; 0.0026 0.1658 0.9423; 0.1578 0.4218 0.9486; 0.9800 0.5022 0.1801; 0.1747 0.7400 0.1857; 0.0056 0.6668 0.4392; 0.1545 0.8972 0.4357; 0.9986 0.5019 0.6910; 0.1527 0.7508 0.6719; 0.0186 0.6542 0.9463; 0.1532 0.8924 0.9432; 0.3340 0.9950 0.2021; 0.5021 0.2551 0.1860; 0.3328 0.1793 0.4349; 0.4891 0.4285 0.4409; 0.3313 0.9847 0.7056; 0.5110 0.2479 0.6806; 0.3452 0.1857 0.9544; 0.4983 0.4146 0.9610; 0.3416 0.5140 0.1936; 0.5017 0.7361 0.2013; 0.3208 0.6634 0.4343; 0.5127 0.9103 0.4368; 0.3229 0.4987 0.6753; 0.5148 0.7502 0.6816; 0.3237 0.6672 0.9532; 0.5045 0.9007 0.9378; 0.6683 0.0044 0.2007; 0.8335 0.2639 0.1920; 0.6681 0.1724 0.4375; 0.8374 0.4188 0.4273; 0.6687 0.0033 0.6917; 0.8356 0.2517 0.6911; 0.6590 0.1919 0.9429; 0.8457 0.4240 0.9427; 0.6762 0.5039 0.1999; 0.8206 0.7457 0.2055; 0.6684 0.6634 0.4314; 0.8340 0.9173 0.4444; 0.6819 0.5050 0.6842; 0.8356 0.7504 0.6928; 0.6547 0.6546 0.9379; 0.8419 0.9236 0.9332"}}, "run_times": ["one phase's search with PET-MAD, and its r²SCAN+rVV10 relaxations in our DFT code, 2 runs (96 atoms): 197 to 294 s each on 4 vCPUs (AMD EPYC).", "one phase's search with PET-MAD, and its r²SCAN+rVV10 relaxations in our DFT code, 4 runs (96 atoms): 172 to 476 s each on 8 vCPUs (AMD EPYC, Intel Xeon).", "one route's r²SCAN+rVV10 relaxations and elastic bands in our DFT code, with starts and steps from PET-MAD (96 atoms): 1,253 s on 8 vCPUs (Intel Xeon).", "r²SCAN+rVV10 single points in our DFT code, with a search for lower electronic states and Bader charges (96 atoms): 424 s on 8 vCPUs (Intel Xeon).", "the phases, bands and saddle relaxed again in r²SCAN, in our DFT code, with steps from PET-MAD (96 atoms): 838 s on 8 vCPUs (Intel Xeon).", "r²SCAN single points in our DFT code, with a search for lower electronic states (96 atoms): 86 s on 8 vCPUs (Intel Xeon).", "the phases, bands and saddle relaxed again in PBEsol, in our DFT code, with steps from PET-MAD (96 atoms): 561 s on 8 vCPUs (Intel Xeon).", "PBEsol single points in our DFT code, with a search for lower electronic states (96 atoms): 60 s on 8 vCPUs (Intel Xeon).", "the phases, bands and saddle relaxed again in LDA, in our DFT code, with steps from PET-MAD (96 atoms): 305 s on 8 vCPUs (Intel Xeon).", "LDA single points in our DFT code, with a search for lower electronic states (96 atoms): 50 s on 8 vCPUs (Intel Xeon).", "HSE06 single points in our DFT code, with a search for lower electronic states (96 atoms): 559 s on 16 vCPUs (AMD EPYC)."]}